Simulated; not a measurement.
{"subject": "InAlP₂ with Be on 6.25% of the In sites (6.8×10²⁰ cm⁻³)", "series": ["Dopants on 6.25% of the In sites of InAlP₂ (6.8×10²⁰ cm⁻³)", "Be on In in InAlP₂"], "host": {"name": "InAlP₂", "space_group": "P-4m2", "conventional_vectors_ang": {"a": [0.0, -4.016, 0.0], "b": [4.016, 0.0, 0.0], "c": [0.0, 0.0, 5.694]}, "about": "Its lattice was relaxed beforehand in our DFT code, with r²SCAN. It's an ordered model of an alloy whose real crystals are usually disordered.", "conduction_edge_at": "M", "valence_edge_at": "Γ"}, "cell": {"about": "One neutral dopant in a periodic cell with the undoped lattice, so the dopants form an ordered array, all of them substitutional, with no pairs, clusters or compensating defects. It doesn't show whether so much can be dissolved, or how much of it would be active in a real sample. In particular, one neutral dopant can't form a negative DX centre by taking another's electron.", "formula": "In15Al16P32Be", "nearest_dopants_apart_ang": 11.4, "vectors_ang": [[0.0, 0.0, -11.388], [8.033, 8.033, 5.694], [8.033, -8.033, -5.694]]}, "structure": {"method": "r²SCAN in VASP 6.6.1 (our patched build), on a k-mesh of 3×3×3, through Γ, with our own optimiser. PBEsol first relaxed 6 starts with no symmetry in a cell of 64 atoms: the dopant on its site, with its neighbours moved out or in, with a bond broken in either of two ways, and shaken. r²SCAN then relaxed the lowest few there, each with the symmetry that it nearly had, and the best once more with no symmetry and a bond stretched. A form with less symmetry is taken only if it's lower by about 0.03 eV. In r²SCAN, a dopant whose valence differs from the replaced atom's began with a moment, and unless one is given lost it, or was lower without it. A hybrid's own relaxation, which wasn't run, might trap a carrier that this leaves free.", "site": "In site, beside 4 P", "point_group": "-42m", "keeps_the_site's_symmetry": true, "dopant's_move_ang": 0.0, "bonds_ang": ["P 2.259", "P 2.259", "P 2.259", "P 2.259"], "the_replaced_atom's_bonds_ang": ["P 2.538", "P 2.538", "P 2.538", "P 2.538"], "atoms_near_the_dopant_ang": ["Be 0.000 0.000 0.000", "P 0.000 1.781 1.390", "P 1.781 0.000 -1.390", "P -1.781 0.000 -1.390", "P 0.000 -1.781 1.390", "Al 1.953 1.975 2.773", "Al -1.953 1.975 2.773", "Al -1.975 -1.953 -2.773", "Al 1.975 -1.953 -2.773", "Al 1.975 1.953 -2.773", "Al -1.975 1.953 -2.773", "Al -1.953 -1.975 2.773", "Al 1.953 -1.975 2.773", "In 3.928 0.000 -0.032", "In -3.928 0.000 -0.032", "In 0.000 3.928 0.032", "In 0.000 -3.928 0.032"]}, "lattice_strain": {"method": "r²SCAN in VASP 6.6.1 (our patched build): the doped cell's stress, less the undoped cell's and corrected for the plane waves' cutoff and the forces left on its atoms, over the host's stiffness. This is the strain that would free the cell, to first order, averaged over the dopant's orientations. It includes the free carriers' own effect. The bands below are at the undoped lattice, and the gap's further change is the undoped host's under this strain, in r²SCAN.", "known_error": "Against measured lattices, for 17 dopants in Si, Ge, diamond, GaAs, GaSb and two oxides, the median error in the strain over the dopants' density was 0.25 Å³, or 9%, with every sign right, which passed our check. In those oxides, Nb's in SrTiO₃ was 1% too large, and Sn's in In₂O₃ 37% too small. It has no layered host.", "mean_linear_strain_percent": -0.49, "by_axis_percent": {"across c": -0.581, "along c": -0.307}, "linear_strain_over_the_dopants'_density_ang3": -7.2, "gap's_further_change_eV": -0.035}, "bands": {"method": "Each method is a self-consistent run in VASP 6.6.1 (our patched build) on the structure above, with a Gaussian smearing of 0.08 eV and no spin–orbit coupling. Our own script unfolds its orbitals by projecting them on the host's Bloch states. A doped cell's band edge is where most of the weight of the host's edge state has gone, so the dopant's own states may lie in the gap beyond it. Where the dopant splits degenerate states, an edge or valley is the mean of those that fold onto one k-point of the cell. Changes are from the same cell with no dopant, and an edge's own shift is against the mean potential at the cores of the host's atoms beyond the dopant's neighbours. A share on an atom is that of the weight within all the atoms' spheres. Carriers count as free where over half of their orbital (or 35%, if that gives a whole number of them) lies on the host's few states nearest the edge, or nearly all on its nearest dozen, and the edge itself holds some. Two filled orbitals that share one such state evenly count as one. The plane waves reach 330 eV, with the PAW files Al_GW, Be_GW, In_d_GW and P_GW. The undoped host's Fermi surface for that many carriers comes from fine k-meshes of its primitive cell, in the same method, at 0 K, and gives the rigid bands' values. The unfolded band's shift and slope at 4 pairs of k-points then give the values with the dopant, and those with the same carriers in a uniform background in its place. Those points lie away from the array's Bragg planes, on HSE06's surface for the nearest of 0.5, 1, 2 or 3 carriers in the cell. An ordered array also slows an orbital just by mixing in the host's states that it folds nearby, as a random alloy wouldn't. So the slope is divided by that which the same mixture of up to 14 of the nearest would have in the rigid bands. The Fermi level and the edges keep the array's repulsion between those states, except among nearly level ones, whose mean is taken. The optical mass is ne²/ε₀ωp², with ωp unscreened, so a measured plasma edge lies lower by about √ε∞. It has no enhancement by phonons. None of these functionals has the carriers' dynamical screening, which narrows a real doped crystal's gap, and only the hybrid has part of their exchange. The array folds host states near the valence edge onto each other, and the dopant's self-consistent potential mixes them. The scattering potential is the root-mean-square matrix element between those that first become nearly level, about 0.19 eV from the edge and 0.55 Å⁻¹ apart, times the cell's volume. Where a second band is nearly level at the same wavevector, the mean includes the element with it too, which may be zero by symmetry. In the Born approximation the rate of scattering between them goes as its square. It isn't a mobility, and says nothing of scattering between other states. It's left out where the dopant mixes them strongly with further levels.", "known_error": "The masses missed our check against measured plasma energies: for 10 pairs of host and dopant, HSE06's median error was 32%, and the meta-GGAs' 19 to 34%. In HSE06, Mo in In₂O₃ got no mass, and counts as a miss. P in Ge was within 1%, Sn in In₂O₃ about 10% too light, C in GaAs 45% too heavy, and Nb in SrTiO₃ 65% too light. Two labs' masses for Al in ZnO themselves differ by a factor of 1.8. The rise of the absorption edge, or of the Fermi level over the valence edge, missed our check: for 10 donors in oxides and GaN, HSE06's was always above the measured one, by a median of 0.24 eV, or 82%, and the meta-GGAs' by 0.23 to 0.29 eV. It had the right order in 39 of the 41 pairs of one lab's samples that differ by over 0.05 eV. The gap's narrowing by carriers missed our check: for Si in β-Ga₂O₃ and Zn in GaAs, HSE06 gave only about 12% of that inferred from measurements, and the meta-GGAs about 5%. In our tests on F in ZnO and Al in Si, a cutoff of 620 eV with finer grids moved the meta-GGAs' change of gap, Fermi level and mass by at most 1%. For Al in 54 atoms of Si, a finer k-mesh moved HSE06's by 3%, 1% and under 1%. The array's shape matters. For 147 dopants in two shapes of cell, scaled to one concentration, r²SCAN's change of gap differed by a median of 0.012 eV (28% of it), and for one in ten by over 0.04 eV, or more than its own size. Between two shapes of cell, for 120 donors and acceptors in r²SCAN, the dopant's effect on the Fermi level differed by a median of 0.006 eV (2% of its depth), and for one in ten by over 0.04 eV (9%). Its effect on the mass differed by under 4% of the mass for nine in ten.", "HSE06, a screened hybrid": {"k_mesh": "2×2×2, shifted off Γ", "spin": "It was run without spin.", "outcome": "Each dopant gives 1 free hole to the host's valence band, or 6.8×10²⁰ cm⁻³.", "undoped_gap_eV": 2.267, "gap_change_eV": -0.018, "conduction_edge": {"shift_eV": 0.065, "weight_kept_percent": 99, "on_the_dopant_percent": 1.0}, "valence_edge": {"shift_eV": 0.083, "weight_kept_percent": 98, "on_the_dopant_percent": 0.6}, "next_valleys": [{"band": "conduction", "at": "0.21 of the way from Γ to Z", "from_the_edge_when_undoped_eV": 0.135, "change_eV": -0.016}, {"band": "conduction", "at": "R", "from_the_edge_when_undoped_eV": 0.323, "change_eV": -0.022}], "free_holes": {"with_the_dopant": {"fermi_level_below_the_valence_edge_eV": 0.22, "fermi_level_below_the_conduction_edge_eV": 2.469, "optical_mass_in_electron_masses": 0.617, "unscreened_plasma_energy_eV": 1.23}, "undoped_in_a_uniform_background": {"gap_change_eV": -0.005, "fermi_level_below_the_valence_edge_eV": 0.233, "optical_mass_in_electron_masses": 0.616, "unscreened_plasma_energy_eV": 1.23}, "undoped_with_rigid_bands": {"fermi_level_below_the_valence_edge_eV": 0.219, "optical_mass_in_electron_masses": 0.631, "optical_mass_by_axis": {"across c": 0.6, "along c": 0.705}, "unscreened_plasma_energy_eV": 1.22, "states_at_the_fermi_level_per_eV_cm3": 6.5e+21}}, "band_at_the_fermi_surface": {"slope_over_the_undoped_band's": 1.02, "at_each_pair_of_k_points": [1.05, 1.05, 1.01, 1.0], "with_only_the_seven_nearest_put_down_to_the_array": 1.02, "with_the_array's_own_slowing": 1.02, "weight_kept_percent": 97, "on_the_dopant_percent": 0.7, "mostly_in_its_shell": "p", "on_the_replaced_atom_when_undoped_percent": 1.1}, "scattering_potential_for_holes_eV_ang3": 23.0}, "r²SCAN, a meta-GGA": {"k_mesh": "5×5×5, through Γ", "spin": "It was run without spin.", "outcome": "Each dopant gives 1 free hole to the host's valence band, or 6.8×10²⁰ cm⁻³.", "undoped_gap_eV": 1.919, "gap_change_eV": 0.018, "conduction_edge": {"shift_eV": 0.064, "weight_kept_percent": 99, "on_the_dopant_percent": 0.9}, "valence_edge": {"shift_eV": 0.046, "weight_kept_percent": 98, "on_the_dopant_percent": 0.5}, "next_valleys": [{"band": "conduction", "at": "0.21 of the way from Γ to Z", "from_the_edge_when_undoped_eV": 0.133, "change_eV": -0.018}, {"band": "conduction", "at": "R", "from_the_edge_when_undoped_eV": 0.264, "change_eV": -0.022}], "free_holes": {"with_the_dopant": {"fermi_level_below_the_valence_edge_eV": 0.198, "fermi_level_below_the_conduction_edge_eV": 2.135, "optical_mass_in_electron_masses": 0.663, "unscreened_plasma_energy_eV": 1.19}, "undoped_in_a_uniform_background": {"gap_change_eV": 0.028, "fermi_level_below_the_valence_edge_eV": 0.211, "optical_mass_in_electron_masses": 0.661, "unscreened_plasma_energy_eV": 1.19}, "undoped_with_rigid_bands": {"fermi_level_below_the_valence_edge_eV": 0.213, "optical_mass_in_electron_masses": 0.656, "optical_mass_by_axis": {"across c": 0.619, "along c": 0.743}, "unscreened_plasma_energy_eV": 1.2, "states_at_the_fermi_level_per_eV_cm3": 6.8e+21}, "rigid_bands'_change_with_spin_orbit_coupling": {"fermi_level's_depth_eV": 0.025, "optical_mass_percent": 3}}, "band_at_the_fermi_surface": {"slope_over_the_undoped_band's": 0.99, "at_each_pair_of_k_points": [1.0, 1.01, 0.98, 0.98], "with_only_the_seven_nearest_put_down_to_the_array": 0.99, "with_the_array's_own_slowing": 0.98, "weight_kept_percent": 97, "on_the_dopant_percent": 0.7, "mostly_in_its_shell": "p", "on_the_replaced_atom_when_undoped_percent": 1.1}, "scattering_potential_for_holes_eV_ang3": 22.0}, "TASK, a meta-GGA made for band gaps": {"k_mesh": "5×5×5, through Γ", "spin": "It was run without spin.", "outcome": "Each dopant gives 1 free hole to the host's valence band, or 6.8×10²⁰ cm⁻³.", "undoped_gap_eV": 2.309, "gap_change_eV": 0.019, "conduction_edge": {"shift_eV": 0.075, "weight_kept_percent": 98, "on_the_dopant_percent": 0.4}, "valence_edge": {"shift_eV": 0.056, "weight_kept_percent": 98, "on_the_dopant_percent": 0.5}, "next_valleys": [{"band": "conduction", "at": "0.21 of the way from Γ to Z", "from_the_edge_when_undoped_eV": 0.373, "change_eV": -0.034}, {"band": "conduction", "at": "R", "from_the_edge_when_undoped_eV": 0.367, "change_eV": -0.032}], "free_holes": {"with_the_dopant": {"fermi_level_below_the_valence_edge_eV": 0.204, "fermi_level_below_the_conduction_edge_eV": 2.532, "optical_mass_in_electron_masses": 0.648, "unscreened_plasma_energy_eV": 1.2}, "undoped_in_a_uniform_background": {"gap_change_eV": 0.018, "fermi_level_below_the_valence_edge_eV": 0.218, "optical_mass_in_electron_masses": 0.645, "unscreened_plasma_energy_eV": 1.21}, "undoped_with_rigid_bands": {"fermi_level_below_the_valence_edge_eV": 0.22, "optical_mass_in_electron_masses": 0.64, "optical_mass_by_axis": {"across c": 0.608, "along c": 0.718}, "unscreened_plasma_energy_eV": 1.21, "states_at_the_fermi_level_per_eV_cm3": 6.5e+21}}, "band_at_the_fermi_surface": {"slope_over_the_undoped_band's": 0.99, "at_each_pair_of_k_points": [1.0, 1.01, 0.97, 0.98], "with_only_the_seven_nearest_put_down_to_the_array": 0.99, "with_the_array's_own_slowing": 0.98, "weight_kept_percent": 97, "on_the_dopant_percent": 0.7, "mostly_in_its_shell": "p", "on_the_replaced_atom_when_undoped_percent": 1.0}, "scattering_potential_for_holes_eV_ang3": 23.0, "notes": ["This method puts another state lowest at the conduction edge's k-point than the others do, so its edge and its change of gap are that state's."]}, "LAK, a meta-GGA made for gaps and bonding": {"k_mesh": "5×5×5, through Γ", "spin": "It was run without spin.", "outcome": "Each dopant gives 1 free hole to the host's valence band, or 6.8×10²⁰ cm⁻³.", "undoped_gap_eV": 2.322, "gap_change_eV": 0.012, "conduction_edge": {"shift_eV": 0.066, "weight_kept_percent": 99, "on_the_dopant_percent": 0.9}, "valence_edge": {"shift_eV": 0.054, "weight_kept_percent": 98, "on_the_dopant_percent": 0.6}, "next_valleys": [{"band": "conduction", "at": "0.21 of the way from Γ to Z", "from_the_edge_when_undoped_eV": 0.137, "change_eV": -0.019}, {"band": "conduction", "at": "R", "from_the_edge_when_undoped_eV": 0.323, "change_eV": -0.032}], "free_holes": {"with_the_dopant": {"fermi_level_below_the_valence_edge_eV": 0.188, "fermi_level_below_the_conduction_edge_eV": 2.523, "optical_mass_in_electron_masses": 0.7, "unscreened_plasma_energy_eV": 1.16}, "undoped_in_a_uniform_background": {"gap_change_eV": 0.024, "fermi_level_below_the_valence_edge_eV": 0.199, "optical_mass_in_electron_masses": 0.699, "unscreened_plasma_energy_eV": 1.16}, "undoped_with_rigid_bands": {"fermi_level_below_the_valence_edge_eV": 0.201, "optical_mass_in_electron_masses": 0.695, "optical_mass_by_axis": {"across c": 0.662, "along c": 0.77}, "unscreened_plasma_energy_eV": 1.16, "states_at_the_fermi_level_per_eV_cm3": 7e+21}}, "band_at_the_fermi_surface": {"slope_over_the_undoped_band's": 0.99, "at_each_pair_of_k_points": [1.01, 1.02, 0.98, 0.98], "with_only_the_seven_nearest_put_down_to_the_array": 0.99, "with_the_array's_own_slowing": 0.99, "weight_kept_percent": 97, "on_the_dopant_percent": 0.8, "mostly_in_its_shell": "p", "on_the_replaced_atom_when_undoped_percent": 1.1}, "scattering_potential_for_holes_eV_ang3": 22.0}, "agreement": "The methods agree on the number of free carriers. At the undoped lattice the gap narrows in HSE06, and widens in r²SCAN, TASK and LAK. Against the rigid bands', the optical mass changes by no more than 8% in HSE06, r²SCAN, TASK and LAK."}, "run_times": ["PBEsol relaxation of a doped cell in VASP, 6 runs (64 atoms): 220 to 344 s each on 8 vCPUs (AMD EPYC, Intel Xeon).", "r²SCAN relaxation of a doped cell in VASP, 2 runs (64 atoms): 655 to 2,033 s each on 32 vCPUs (AMD EPYC, Intel Xeon).", "r²SCAN bands of the doped cell in VASP (64 atoms): 2,144 s on 32 vCPUs (AMD EPYC).", "r²SCAN stress of the doped cell in VASP (64 atoms): 1,063 s on 32 vCPUs (Intel Xeon).", "r²SCAN stress of the undoped cell in VASP (64 atoms): 1,398 s on 32 vCPUs (AMD EPYC).", "r²SCAN bands of the undoped cell in VASP (64 atoms): 1,363 s on 32 vCPUs (AMD EPYC).", "r²SCAN bands of the undoped cell with carriers in a uniform background in VASP (64 atoms): 1,674 s on 32 vCPUs (Intel Xeon).", "TASK bands of the doped cell in VASP (64 atoms): 1,534 s on 32 vCPUs (AMD EPYC).", "TASK bands of the undoped cell in VASP (64 atoms): 1,674 s on 32 vCPUs (AMD EPYC).", "TASK bands of the undoped cell with carriers in a uniform background in VASP (64 atoms): 1,071 s on 32 vCPUs (AMD EPYC).", "LAK bands of the doped cell in VASP (64 atoms): 836 s on 32 vCPUs (Intel Xeon).", "LAK bands of the undoped cell in VASP (64 atoms): 798 s on 32 vCPUs (AMD EPYC).", "LAK bands of the undoped cell with carriers in a uniform background in VASP (64 atoms): 1,392 s on 32 vCPUs (Intel Xeon).", "HSE06 bands of the doped cell in VASP (64 atoms): 5,197 s on 32 vCPUs (AMD EPYC).", "HSE06 bands of the undoped cell in VASP (64 atoms): 6,565 s on 32 vCPUs (Intel Xeon).", "HSE06 bands of the undoped cell with carriers in a uniform background in VASP (64 atoms): 6,407 s on 32 vCPUs (Intel Xeon)."]}